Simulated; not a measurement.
{"formula": "IrSb3", "space_group": "Im-3", "property": "the gap and the moments in a hybrid functional", "method": {"name": "a hybrid functional, starting from the crystal as relaxed in r²SCAN", "program": "dft", "settings": {"hybrid": "r2SCANh"}, "run_in": "r²SCANh", "as_run": ["The DFT code calculated the crystal as relaxed in r²SCAN, with no atom moved, in r²SCANh, which has 10% exact exchange at every range, with the rest of exchange and correlation from r²SCAN."], "in_general": "Bands and any moments are made self-consistent in the hybrid from the ground state's magnetic order, with atoms held and without spin–orbit coupling. The less a crystal screens, the more exact exchange it needs. In our tests against 125 nonmagnetic solids' measured gaps, HSE06 was mostly nearer where PBE0 gave under 5 eV, which averaged 0.5 too wide. PBE0 was nearer above. Beyond 6.5 eV both fell short. The DFT code gives the levels and the moments, and our own scripts find the band edges among them."}, "notes": ["The DFT code calculated the crystal as relaxed in r²SCAN, with no atom moved, in r²SCANh, which has 10% exact exchange at every range, with the rest of exchange and correlation from r²SCAN."], "structure": {"cell": {"a": 9.327}, "sites": [["Ir", "8c", 0.25, 0.25, 0.25], ["Sb", "24g", 0, 0.1534, 0.3397]], "relaxed_in": "r²SCAN", "starting_structure": "a measured one from the Crystallography Open Database"}, "values": {"band_gap_by_r²SCANh_in_eV": 0.75}, "notes_on_the_results": {"notes": ["Band gap (r²SCANh): 0.75 eV, direct, at Γ. r²SCAN's own gap is 0.36 eV, and direct."]}, "run_times": {"this_calculation": ["r²SCANh single point (16 atoms, 32 k-points): 24 s on 16 vCPUs (AMD EPYC).", "r²SCANh single point with band energies (16 atoms, 32 k-points, bands at 1 k-point): 45 s on 16 vCPUs (AMD EPYC).", "Together these used 18 vCPU-minutes."]}}